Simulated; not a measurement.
{"formula": "Sc2SeS", "space_group": "R-3m", "property": "electric field gradients and quadrupole couplings", "method": {"name": "r²SCAN", "program": "dft", "known_error": "In our tests on 74 crystals, 83 quadrupole couplings of various elements lay typically 10% from the measured ones, and within 25% four times in five, though small ones can be far off."}, "notes": ["The gradients are for atoms at rest. Vzz is the tensor's principal value of largest size. A coupling is the size of eQVzz/h, for the isotope's tabulated quadrupole moment Q (Stone, IAEA, INDC(NDS)-0833, 2021)."], "caution": "Some of these results are doubtful; see the notes after them.", "structure": {"cell": {"a": 3.764, "c": 18.597}, "sites": [["Sc", "6c", 0, 0, 0.2398], ["Se", "3a", 0, 0, 0], ["S", "3b", 0, 0, 0.5]], "relaxed_in": "r²SCAN", "starting_structure": "a calculated one from the Alexandria database"}, "values": {"sites": {"Sc": {"Vzz_1e21_V_per_m2": 0.15, "asymmetry": 0.0, "Vzz_axis": "along c", "isotope": "45Sc", "quadrupole_coupling_size_MHz": 0.774, "highest_NQR_line_MHz": 0.166}, "Se": {"Vzz_1e21_V_per_m2": 2.61, "asymmetry": 0.0}, "S": {"Vzz_1e21_V_per_m2": -0.77, "asymmetry": 0.0, "isotope": "33S", "quadrupole_coupling_size_MHz": 1.3, "highest_NQR_line_MHz": 0.65}}}, "ground_state": {"method": "r²SCAN", "program": "dft", "energy_above_hull_meV_per_atom": 41, "magnetic_order": "none"}, "notes_on_the_results": {"notes": ["At Se and S, a coarser mesh of k-points may change the gradient by up to a quarter, or by 0.04 × 10²¹ V/m² where it is small.", "The remaining notes are on the crystal's structure and ground state.", "The crystal lies 41 meV per atom above another structure of this formula, one built by analogy with a form of Sc₂CSe, in space group P6_3/mmc."]}, "run_times": {"this_property": ["r²SCAN single point with electric field gradients (4 atoms, 13,500 k-points): 13 s on 16 vCPUs (AMD EPYC).", "r²SCAN single point with electric field gradients (4 atoms, 5,324 k-points): 19 s on 4 vCPUs (AMD EPYC).", "Together these used 4.7 vCPU-minutes."]}}